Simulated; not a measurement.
{"property": "formation energy and charge levels of a defect in a 2D semiconductor or insulator", "host": "monolayer MoTe₂ (2H)", "formula": "MoTe2", "defect": "Nb on a site of Te", "symbol": "Nb_Te", "series": ["Atoms on a site of Te, in monolayer MoTe₂, with what is put in changing", "Monolayers with Nb on the site of an anion, with the host changing"], "method": "Plane-wave PAW DFT in our DFT code, on a free-standing monolayer that repeats only in its plane, with no symmetry and no vibrations. r²SCAN+rVV10 made 85 rough relaxations in a cell of 36 sites at one k-point, from different sites, remade bonds, random moves and net spins, and from the lowest neutral shapes among 120 relaxations in the learned potential PET-MAD and in another. r²SCAN+rVV10 relaxed the lowest few at each charge in the main cell of 108 sites at Γ, and HSE06, which has no dispersion here, relaxed the lowest few of those, and each charge's shape at the next. r²SCAN+rVV10 also tried HSE06's lowest. rev-vdW-DF2 relaxed only r²SCAN+rVV10's lowest, or failing that HSE06's. Each of these three functionals has its own lattice, which is held. Forces were brought under 0.025 eV/Å. The charges from −2 to +2 were tried. The screened hybrid is a single point on HSE06's structure. It is r²SCAN with a share of exact exchange that follows the sheet's calculated screening, from 5% at short range to 100% at long range. Spin–orbit coupling is only in the values that name it, which are single points with any moment along the normal. Each listed charge's lowest state in the main cell was tested by our DFT code's search for lower electronic states. A charged cell is corrected to a lone defect by our own form of the dielectric-slab correction (after Komsa and others, Phys. Rev. X 4, 031044), with r²SCAN+rVV10's static polarisabilities and the far atoms' potentials.", "lab_check_and_known_error": "This kind missed its lab check for levels, sites and ionisation energies, and passed it for the type of doping. The levels were measured by tunnelling in Mo and W dichalcogenides on substrates, while these sheets are free, and are themselves uncertain by 0.1 to 0.35 eV. With spin–orbit shifts added, HSE06's one-electron levels missed 21 measured depths by 0.30 eV on average (14% of the gap, against a mark of 10%), mostly by being shallower, and ordered 87% of clearly different pairs rightly. Its charge transition levels missed 12 by 0.29 eV (15%), the screened hybrid's by 0.27 (14%), and both ordered only 55% rightly. HSE06 had the measured type of doping in 24 of 26 cases, and the site, shape or spin in 10 of 14, some of them measured on thicker crystals, and two hosts' ionisation energies missed by 3% on average. Before doubtful measurements were set aside those were 25 of 29, 10 of 15 and, for three hosts, 6%. No formation energy was checked against a measurement. In r²SCAN+rVV10, and mostly in Mo and W dichalcogenides, a cell about twice as large moved formation energies and levels by 0.02 eV on average (under 1% of the mean energy or gap), though a shallow carrier's can move by 0.2. In that functional VASP repeated 49 formation energies to 0.02 eV on average (0.7% of their mean size), and 99 levels to under 0.01 eV (0.3% of the gap). In 59 cases from across this kind, a search with three times the starts found an HSE06 state that was over 0.1 eV lower (4% of a typical gap) at 10 of 195 charges, by up to 0.85 eV, though at none in a Mo or W dichalcogenide.", "definitions": "A defect counts as named while its guests stay near their sites and no other atom leaves its own by most of a bond. Other defects of the same atoms, such as swaps, weren't searched in full. Charge transition levels are thermodynamic, between the lowest shapes and spins found at each charge, and include the weakly screened energy of charging a sheet in vacuum. Of the band gaps, only the screened hybrid's and G₀W₀'s have that energy too, so a level just beyond another method's edge (a negative depth) can be inside a free sheet's gap. The screened hybrid's depths can be a few tenths of an eV too large, as its gap is mostly wider than G₀W₀'s and lacks spin–orbit coupling. A substrate or a dielectric would narrow the gap, and make donors and acceptors shallower. A carrier spreads over the cell if its mean weight on the outer half of the atoms is over 60% of that on all. A charge that is only such a carrier isn't counted, and a method that doesn't hold a charge has no value for its levels. A defect that is positive at mid-gap acts as a donor, and one that is negative as an acceptor, while a neutral one may still be a deep trap. There two charges are given where a level lies within 0.1 eV, and a neutral defect's spread carrier counts as given up. The screening length is 2π times the in-plane polarisability. One-electron levels are Kohn–Sham eigenvalues above that method's valence band, aligned by the far atoms with no charge correction. They're among the ten bands on either side of the last filled one, less those that spread over the cell. Without spin or spin–orbit coupling each holds two electrons. HSE06's solid reservoirs have r²SCAN+rVV10's cells, which are scaled to its own minimum unless they hold layers, chains or molecules. In a limit that is rich in one of the host's elements, the monolayer sets the other's, and no further compound is considered. A method in which the monolayer is unstable against its elements has no such limits. Heights count from the bent sheet, and nearest atoms are in Å from the defect's middle, with z along the normal. Moments are Hirshfeld's. A small v is a vacancy.", "notes": ["At the charge +2, r²SCAN+rVV10 didn't hold a further hole at the defect."], "host_values": {"lattice_constants_Å": {"HSE06": [3.512], "r²SCAN+rVV10": [3.54], "rev-vdW-DF2": [3.538]}, "bonds_in_HSE06_Å": {"Mo–Te": [2.7]}, "band_gap_eV": {"HSE06": 1.57, "screened hybrid": 1.9, "r²SCAN+rVV10": 1.17, "rev-vdW-DF2": 1.11, "r²SCAN+rVV10 with spin–orbit coupling": 1.04, "G₀W₀ from r²SCAN, on HSE06's structure": 1.67}, "valence_band_from_the_vacuum_eV": {"HSE06": -5.22, "screened hybrid": -5.4, "r²SCAN+rVV10": -5.08, "rev-vdW-DF2": -5.08, "r²SCAN+rVV10 with spin–orbit coupling": -4.95}, "static_screening_length_in_r²SCAN+rVV10_Å": 67.6, "carriers_trapped_by_the_perfect_sheet": {"about": "In the same cells and methods, the sheet with no defect was searched for a pair of holes or of electrons that traps itself, from joined atoms and broken bonds, and in HSE06 for a single carrier, from a few distortions. A positive depth means that they are lower trapped than in the band, and a negative one that the state is metastable. No barrier to trapping was calculated, and none of this was checked against a measurement.", "states": [{"carriers": "an electron", "structure_in_HSE06": "No bond is made or broken. The largest moment is 0.78 μB, on Mo.", "transition": "(0/-1)", "below_the_conduction_band_eV": {"HSE06": -0.06, "screened hybrid": 0.02}}, {"carriers": "two electrons", "structure_in_HSE06": "No bond is made or broken. The largest moment is 0.80 μB, on Mo.", "transition": "(0/-2)", "below_the_conduction_band_eV": {"HSE06": -0.33, "screened hybrid": -0.24}}]}, "formation_energy_eV_per_formula_unit": {"HSE06": -1.0, "r²SCAN+rVV10": -0.66, "rev-vdW-DF2": -0.53}}, "formation_energy_when_neutral_eV": {"from bcc Nb and solid Te (P3_121)": {"HSE06": 3.1, "r²SCAN+rVV10": 3.24, "rev-vdW-DF2": 3.27}, "on the two limits": "They are lower bounds, since a guest's own compounds with the host's elements may form first, which can raise them by several eV.", "Mo-rich, with Nb from bcc Nb": {"HSE06": 2.6, "r²SCAN+rVV10": 2.91, "rev-vdW-DF2": 3.01}, "Te-rich, with Nb from bcc Nb": {"HSE06": 3.1, "r²SCAN+rVV10": 3.24, "rev-vdW-DF2": 3.27}}, "charge_with_the_Fermi_level_at_mid_gap": {"HSE06": "0", "screened hybrid": "+1 or 0", "r²SCAN+rVV10": "+1 or 0", "rev-vdW-DF2": "+1 or 0"}, "charges_stable_within_the_gap": {"HSE06": [1, 0, -1], "screened hybrid": [1, 0, -1]}, "charge_transition_levels": [{"transition": "(+1/0)", "from_the_vacuum_eV": {"HSE06": -4.59, "screened hybrid": -4.48, "r²SCAN+rVV10": -4.59, "rev-vdW-DF2": -4.48, "r²SCAN+rVV10 with spin–orbit coupling": -4.57}, "above_the_valence_band_eV": {"HSE06": 0.63, "screened hybrid": 0.92, "r²SCAN+rVV10": 0.49, "rev-vdW-DF2": 0.6, "r²SCAN+rVV10 with spin–orbit coupling": 0.38}, "below_the_conduction_band_eV": {"HSE06": 0.94, "screened hybrid": 0.98, "r²SCAN+rVV10": 0.68, "rev-vdW-DF2": 0.51, "r²SCAN+rVV10 with spin–orbit coupling": 0.66}}, {"transition": "(0/-1)", "from_the_vacuum_eV": {"HSE06": -4.09, "screened hybrid": -4.06, "r²SCAN+rVV10": -4.13, "rev-vdW-DF2": -4.23, "r²SCAN+rVV10 with spin–orbit coupling": -4.12}, "above_the_valence_band_eV": {"HSE06": 1.13, "screened hybrid": 1.34, "r²SCAN+rVV10": 0.94, "rev-vdW-DF2": 0.85, "r²SCAN+rVV10 with spin–orbit coupling": 0.83}, "below_the_conduction_band_eV": {"HSE06": 0.44, "screened hybrid": 0.56, "r²SCAN+rVV10": 0.23, "rev-vdW-DF2": 0.26, "r²SCAN+rVV10 with spin–orbit coupling": 0.21}}, {"transition": "(-1/-2)", "from_the_vacuum_eV": {"HSE06": -3.32, "screened hybrid": -3.28, "r²SCAN+rVV10": -3.33, "rev-vdW-DF2": -3.34, "r²SCAN+rVV10 with spin–orbit coupling": -3.32}, "above_the_valence_band_eV": {"HSE06": 1.89, "screened hybrid": 2.12, "r²SCAN+rVV10": 1.74, "rev-vdW-DF2": 1.74, "r²SCAN+rVV10 with spin–orbit coupling": 1.63}, "below_the_conduction_band_eV": {"HSE06": -0.32, "screened hybrid": -0.22, "r²SCAN+rVV10": -0.57, "rev-vdW-DF2": -0.64, "r²SCAN+rVV10 with spin–orbit coupling": -0.59}, "notes_on_the_results": {"caution": ["In HSE06 and the screened hybrid the perfect sheet's own level for trapped electrons is deeper than this one or within 0.2 eV of it, so in this step the defect holds them little better, if at all."]}}], "agreement_of_the_methods": "HSE06, r²SCAN+rVV10 and rev-vdW-DF2 agree on the sign of the formation energy from the elements, and span 0.17 eV, or 5% of the largest. HSE06, screened hybrid, r²SCAN+rVV10 and rev-vdW-DF2 agree on its charge at mid-gap, though a level lies close to there. From the vacuum, the 4 functionals' (+1/0) levels span 0.11 eV, or 7% of HSE06's gap. From the vacuum, the 4 functionals' (0/-1) levels span 0.17 eV, or 11% of HSE06's gap. From the vacuum, the 4 functionals' (-1/-2) levels span 0.06 eV, or 4% of HSE06's gap.", "states": [{"charge": 1, "method": "HSE06", "net_spin_μB": 0, "structure": "One Nb lies 0.11 Å inwards from a site of Te, with 3 Mo at 2.55 Å and 6 Te at 3.37 (×3) and 3.39 (×3) Å.", "Bader_charges_e": ["Nb +0.79"], "one_electron_levels_in_the_gap_eV": {"HSE06": ["1.41 (×2): empty, 58% on Mo, 27% on Te, 15% on Nb", "1.54: empty, 45% on Mo, 37% on Te, 18% on Nb"], "r²SCAN+rVV10 with spin–orbit coupling": ["0.90 (×4): empty"]}, "charge_correction_eV": 0.67, "nearest_atoms": ["Nb 0.00 0.00 1.57", "Mo -0.01 -1.85 -0.18", "Mo 1.60 0.94 -0.18", "Mo -1.61 0.94 -0.17", "Te 1.70 -2.91 1.69", "Te 3.37 -0.01 1.70", "Te -1.71 -2.91 1.69", "Te -3.39 -0.01 1.69", "Te -1.68 2.94 1.69", "Te 1.67 2.95 1.69", "Te -0.01 0.01 -2.14"], "next_states_found": [{"higher_by_eV": {"HSE06": 0.11}, "net_spin_μB": 0, "structure": "One Nb lies 0.59 Å inwards from a site of Te, with 3 Mo at 2.59 Å and 7 Te at 2.81, 3.51 (×3) and 3.53 (×3) Å."}]}, {"charge": 0, "method": "HSE06", "net_spin_μB": 1, "structure": "One Nb lies 0.61 Å inwards and 0.49 Å sideways from a site of Te, with 4 Mo at 2.54 (×2), 2.77 and 3.72 Å and 3 Te at 2.82 and 3.08 (×2) Å.", "largest_moments_μB": ["Mo 0.51", "Mo 0.50", "Mo 0.10", "Mo -0.10", "Nb -0.07", "Mo -0.05"], "Bader_charges_e": ["Nb +0.88"], "one_electron_levels_in_the_gap_eV": {"HSE06": ["0.25: up, filled, 66% on Mo, 27% on Te, 7% on Nb", "1.34: up, empty, 67% on Mo, 19% on Te, 14% on Nb", "1.50: up, empty, 41% on Mo, 32% on Te, 27% on Nb", "1.24: down, empty, 63% on Mo, 27% on Te, 11% on Nb", "1.33: down, empty, 64% on Mo, 19% on Te, 17% on Nb", "1.53: down, empty, 39% on Mo, 32% on Te, 29% on Nb"], "r²SCAN+rVV10 with spin–orbit coupling": ["0.22: filled", "0.74: empty", "0.87 (×2): empty", "1.01 (×2): empty"]}, "nearest_atoms": ["Nb 0.00 0.00 1.12", "Mo 0.52 -2.11 -0.21", "Mo -1.56 1.51 -0.21", "Mo 2.18 1.26 -0.05", "Te 0.33 0.19 -1.68", "Te -2.99 0.26 1.75", "Te -1.27 -2.73 1.76", "Te 3.82 0.19 1.77", "Te 2.08 3.22 1.78", "Te -1.35 3.33 1.74", "Te 2.20 -2.84 1.74", "Mo -3.05 -1.77 -0.05"], "next_states_found": [{"higher_by_eV": {"HSE06": 0.14}, "net_spin_μB": 1, "structure": "One Nb lies 0.12 Å inwards from a site of Te, with 3 Mo at 2.53 (×2) and 2.57 Å and 6 Te at 3.32 (×2), 3.38 (×2) and 3.41 (×2) Å. Of the host's atoms, these have drawn together: Mo–Mo from 3.51 to 3.16 Å (×2)."}]}, {"charge": -1, "method": "HSE06", "net_spin_μB": 0, "structure": "One Nb lies 0.64 Å inwards and 0.62 Å sideways from a site of Te, with 4 Mo at 2.49, 2.53, 2.82 and 3.62 Å and 3 Te at 2.82, 2.91 and 3.04 Å.", "Bader_charges_e": ["Nb +0.85"], "one_electron_levels_in_the_gap_eV": {"HSE06": ["0.08: filled, 66% on Mo, 28% on Te, 6% on Nb", "0.47: filled, 66% on Mo, 27% on Te, 8% on Nb", "1.41: empty, 69% on Mo, 19% on Te, 12% on Nb"], "r²SCAN+rVV10 with spin–orbit coupling": ["0.39 (×2): filled", "0.93 (×2): empty"]}, "charge_correction_eV": 0.61, "nearest_atoms": ["Nb 0.00 0.00 1.09", "Mo 0.79 -1.99 -0.18", "Mo -1.48 1.59 -0.20", "Mo 2.21 1.32 -0.05", "Te 0.40 0.26 -1.69", "Te -1.14 -2.61 1.71", "Te -2.94 0.38 1.78", "Te 2.15 3.28 1.77", "Te 3.90 0.23 1.74", "Te -1.27 3.41 1.73", "Mo -3.03 -1.64 -0.02", "Te 2.37 -2.80 1.78", "Te -1.25 -2.71 -1.83"], "next_states_found": [{"higher_by_eV": {"HSE06": 0.21}, "net_spin_μB": 2, "structure": "One Nb lies 0.60 Å inwards and 0.57 Å sideways from a site of Te, with 4 Mo at 2.56 (×2), 2.87 and 3.62 Å and 3 Te at 2.82, 2.98 and 3.01 Å."}]}, {"charge": -2, "method": "HSE06", "net_spin_μB": 1, "structure": "One Nb lies 0.63 Å inwards and 0.56 Å sideways from a site of Te, with 3 Mo at 2.51 (×2) and 2.78 Å and 3 Te at 2.84 and 2.97 (×2) Å.", "largest_moments_μB": ["Mo 0.88", "Mo 0.15", "Mo 0.15", "Mo 0.12", "Mo -0.11", "Mo -0.11", "Mo -0.09"], "Bader_charges_e": ["Nb +0.83"], "one_electron_levels_in_the_gap_eV": {"HSE06": ["0.13 (×2): up, filled, 60% on Mo, 32% on Te, 8% on Nb", "0.45: up, filled, 64% on Mo, 30% on Te, 6% on Nb", "0.66: up, filled, 66% on Mo, 27% on Te, 7% on Nb", "0.13: down, filled, 56% on Mo, 29% on Te, 15% on Nb", "0.37: down, filled, 55% on Mo, 32% on Te, 13% on Nb", "0.60: down, filled, 63% on Mo, 29% on Te, 8% on Nb"], "r²SCAN+rVV10 with spin–orbit coupling": ["0.06 (×2): filled", "0.11: filled", "0.22: filled", "0.40: filled", "0.45: filled", "0.70: filled"]}, "charge_correction_eV": 2.55, "nearest_atoms": ["Nb 0.00 0.00 1.11", "Mo 0.75 -2.01 -0.18", "Mo -1.37 1.66 -0.18", "Mo 2.19 1.27 -0.05", "Te 0.38 0.22 -1.70", "Te -1.19 -2.66 1.70", "Te -2.90 0.31 1.70", "Te 3.86 0.20 1.74", "Te 2.10 3.26 1.75", "Te -1.29 3.43 1.78", "Te 2.32 -2.83 1.78", "Mo -3.16 -1.82 -0.02"]}], "lowest_neutral_shapes_of_the_search": [{"method": "r²SCAN+rVV10, roughly, in the small cell", "above_the_lowest_eV": 0.0, "net_spin_μB": 1, "structure": "One Nb lies 0.60 Å inwards and 0.52 Å sideways from a site of Te, with 4 Mo at 2.55 (×2), 2.82 and 3.70 Å and 3 Te at 2.82 and 3.08 (×2) Å."}, {"method": "r²SCAN+rVV10, roughly, in the small cell", "above_the_lowest_eV": 0.18, "net_spin_μB": 1, "structure": "One Nb lies 0.10 Å inwards from a site of Te, with 3 Mo at 2.54 (×2) and 2.58 Å and 6 Te at 3.35 (×2), 3.41 (×2), 3.42 and 3.47 Å. Of the host's atoms, these have drawn together: Mo–Mo from 3.54 to 3.16 Å."}, {"method": "r²SCAN+rVV10, roughly, in the small cell", "above_the_lowest_eV": 1.11, "net_spin_μB": 1, "structure": "One Mo lies 0.41 Å from the sheet's middle plane, in a hollow, with 1 Nb at 2.52 Å, 3 Mo at 2.56, 2.79 and 3.39 Å and 6 Te at 2.65, 2.72, 2.83, 2.99, 3.03 and 3.15 Å. One Nb lies 1.13 Å from the sheet's middle plane, with 3 Mo at 2.52, 2.69 and 3.13 Å and 4 Te at 2.75, 2.86, 2.88 and 3.02 Å. A site of Te is empty, and around it Mo–Mo is 3.02 Å, against 3.54 Å in the perfect sheet. A site of Mo is empty, and around it Te–Te is 3.54 (×2), 3.64, 3.69, 3.77 and 4.08 Å, against 3.54 and 3.59 Å in the perfect sheet. Those two sites are 2.72 Å apart. Of the host's atoms, these have drawn together: Mo–Mo from 3.54 to 3.02 Å. The sheet bends by 0.2 Å across the cell."}], "run_times": ["r²SCAN+rVV10 single point in our DFT code (36 atoms): 14 s on 4 vCPUs (AMD EPYC).", "r²SCAN+rVV10 rough relaxations of the search, up to eight in turn, in our DFT code, 18 runs (36 atoms): 103 to 2,462 s each on 4 vCPUs (AMD EPYC 9755).", "relaxations with a learned potential, and not DFT (36 atoms): 6 s on one shared H100.", "relaxations with the learned potential PET-MAD, and not DFT (36 atoms): 104 s on 16 vCPUs (AMD EPYC).", "r²SCAN+rVV10 single point in our DFT code, 6 runs (108 atoms): 43 to 192 s each on 16 vCPUs (AMD EPYC, AMD EPYC 9755, Intel Xeon 6975P-C).", "r²SCAN+rVV10 relaxation in our DFT code, 12 runs (108 atoms): 145 to 538 s each on 16 vCPUs (AMD EPYC 9755, Intel Xeon 6975P-C).", "HSE06 single point in our DFT code (108 atoms): 14 s on one H100.", "HSE06 relaxation in our DFT code, 15 runs (108 atoms): 13 to 59 s each on one H100.", "HSE06 search for a lower electronic state in our DFT code, 4 runs (108 atoms): 52 to 114 s each on one H100.", "r²SCAN+rVV10 search for a lower electronic state in our DFT code, 4 runs (108 atoms): 605 to 901 s each on 16 vCPUs (AMD EPYC 9755, Intel Xeon 6975P-C).", "screened hybrid single point in our DFT code (108 atoms): 31 s on one H200.", "screened hybrid single point with a search for a lower electronic state in our DFT code, 4 runs (108 atoms): 49 to 184 s each on one H100.", "rev-vdW-DF2 single point in our DFT code (108 atoms): 26 s on 16 vCPUs (AMD EPYC).", "rev-vdW-DF2 relaxation with a search for a lower electronic state in our DFT code, 4 runs (108 atoms): 127 to 411 s each on 16 vCPUs (AMD EPYC 9755, Intel Xeon 6975P-C).", "r²SCAN+rVV10 spin–orbit single point in our DFT code (108 atoms): 15 s on one H200.", "r²SCAN+rVV10 spin–orbit single point with a search for a lower electronic state in our DFT code, 4 runs (108 atoms): 23 to 56 s each on one H100."]}